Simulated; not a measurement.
{"formula": "Sr2ZnSnO5", "space_group": "Cmc2_1", "property": "dielectric response", "method": {"name": "r²SCAN perturbation theory, at 0 K", "program": "dft", "known_error": "In our tests against measurements, in r²SCAN, electronic permittivities of main-group and closed-shell compounds were typically 4% too high (65 crystals), and static ones under 20 were 4% off (85, mostly measured at room temperature)."}, "notes": ["The indices and the reflectance, at normal incidence, hold well below the gap and above the vibrations, and the polarisability is by Clausius and Mossotti's relation. A single permittivity is a mean over directions, and the single index and the reflectance follow from the mean electronic permittivity. The principal indices are listed lowest first, and the birefringence is their spread.", "Tensors have x along a and y in the plane of a and b, and a Born tensor is that of the atom at its site's listed position, with a row for each direction of the field. An element's sites are numbered in the structure's order.", "The listed frequencies are harmonic, at Γ and transverse, with each degenerate set given once. Stability away from Γ wasn't calculated.", "The static permittivity is for a cell that keeps its shape, so it leaves out any part from a piezoelectric strain.", "The values leave out spin–orbit coupling.", "The remaining notes are on the crystal's structure and ground state.", "The gap of an oxide of Zn, Cd, In or tetravalent Sn in r²SCAN is often half the real one."], "values": {"static_permittivity": 14.5, "electronic_permittivity": 3.87, "ionic_permittivity": 10.6, "refractive_index": 1.97, "principal_refractive_indices": [1.904, 1.989, 2.008], "birefringence": 0.104, "reflectance_below_the_gap": 0.106, "electronic_polarisability_Å3_per_formula_unit": 14.4, "static_permittivity_tensor": [[13.1, 0, 0], [0, 16.7, 0], [0, 0, 13.8]], "electronic_permittivity_tensor": [[4.03, 0, 0], [0, 3.96, 0], [0, 0, 3.62]], "born_charges_e": [{"site": "Sr1", "mean": 2.54, "tensor": [[2.34, 0, 0], [0, 2.65, 0.27], [0, 0.39, 2.65]]}, {"site": "Sr2", "mean": 2.48, "tensor": [[2.44, 0, 0], [0, 2.48, -0.11], [0, -0.01, 2.5]]}, {"site": "Zn", "mean": 2.0, "tensor": [[2.06, 0, 0], [0, 2.15, 0.19], [0, 0.22, 1.79]]}, {"site": "Sn", "mean": 3.8, "tensor": [[4.72, 0, 0], [0, 3.83, 0.07], [0, -0.1, 2.86]]}, {"site": "O1", "mean": -2.05, "tensor": [[-2.23, 0, 0], [0, -2.3, -0.03], [0, 0.1, -1.64]]}, {"site": "O2", "mean": -2.22, "tensor": [[-2.7, 0, 0], [0, -1.79, 0.15], [0, 0.01, -2.17]]}, {"site": "O3", "mean": -2.17, "tensor": [[-2.5, 0, 0], [0, -2.09, -0.01], [0, -0.02, -1.92]]}, {"site": "O4", "mean": -2.19, "tensor": [[-1.95, 0, 0], [0, -2.63, 0], [0, -0.1, -2.01]]}, {"site": "O5", "mean": -2.18, "tensor": [[-2.18, 0, 0], [0, -2.3, -0.09], [0, -0.11, -2.06]]}], "infrared_active_frequencies_cm-1": [47, 86, 93, 96, 97, 104, 116, 122, 141, 144, 147, 162, 175, 178, 178, 215, 229, 263, 263, 277, 317, 323, 329, 341, 355, 364, 373, 379, 395, 402, 423, 456, 470, 477, 500, 501, 504, 521, 554, 560, 568, 598], "permittivity_that_each_adds": [0.82, 0.13, 0.59, 0.1, 0.95, 0.08, 0.0, 0.27, 0.56, 0.02, 0.14, 0.34, 0.2, 0.35, 0.41, 0.06, 0.05, 1.47, 0.17, 0.01, 0.52, 0.14, 0.11, 0.98, 0.74, 0.29, 0.61, 0.01, 0.04, 0.13, 0.0, 0.02, 0.03, 0.18, 0.0, 0.01, 0.06, 0.0, 0.03, 0.02, 0.02, 0.0], "other_optical_frequencies_cm-1": [62, 83, 117, 145, 266, 305, 324, 366, 504], "highest_polar_longitudinal_frequency_cm-1": 606}, "structure": {"cell": {"a": 3.305, "b": 14.142, "c": 10.568}, "sites": [["Sr", "4a", 0, 0.1007, 0], ["Sr", "4a", 0, 0.1309, 0.3769], ["Zn", "4a", 0, 0.4608, 0.2296], ["Sn", "4a", 0, 0.2143, 0.6637], ["O", "4a", 0, 0.067, 0.6385], ["O", "4a", 0, 0.28, 0.033], ["O", "4a", 0, 0.3055, 0.2901], ["O", "4a", 0, 0.357, 0.6814], ["O", "4a", 0, 0.4971, 0.8982]], "relaxed_in": "r²SCAN", "starting_structure": "a calculated one from the Alexandria database"}, "ground_state": {"method": "r²SCAN", "program": "dft", "energy_above_hull_meV_per_atom": 67, "magnetic_order": "none"}, "notes_on_the_results": {"notes": ["Of the 10.6 that the ions add to the mean permittivity, 1.47 comes from the vibration at 263 cm⁻¹ (kinetic energy 91% O), 0.98 from that at 341 cm⁻¹ (83% O and 14% Sn) and 0.95 from that at 97 cm⁻¹ (71% Zn, 13% Sn and 11% Sr). The lowest vibration that adds 0.1 or more is at 47 cm⁻¹ (45% Sr, 41% Zn and 11% Sn), and adds 0.82. The polar vibrations' mean frequency, weighted by what each adds and taken over inverse squares, is 121 cm⁻¹.", "The lowest optical vibration's kinetic energy is 45% Sr, 41% Zn and 11% Sn, and the highest one's 87% O and 12% Zn."]}, "run_times": {"this_property": ["r²SCAN DFPT Γ-point phonons, permittivity and Born charges with their ground state (18 atoms, 80 k-points, further k-points of its own for the field's response): 64 s on 16 vCPUs (AMD EPYC)."]}}